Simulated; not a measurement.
{"formula": "Na3CrH6", "space_group": "R-3", "property": "electric field gradients and quadrupole couplings", "method": {"name": "r²SCAN", "program": "dft", "known_error": "In our tests on 74 crystals, none a known magnet or with a U, 83 quadrupole couplings lay typically 10% from the measured ones, but small ones can be far off, and in four salts with nearly degenerate d orbitals Fe's Mössbauer splittings were mostly 1.6 to 3 times too large."}, "notes": ["The gradients are for atoms at rest. Vzz is the tensor's principal value of largest size. A coupling is the size of eQVzz/h, for the isotope's tabulated quadrupole moment Q (Stone, IAEA, INDC(NDS)-0833, 2021). A site's number counts its element's sites in the structure's order.", "The gradients are those of the magnetic state, whose order, uneven filling of the orbitals or slight distortion can give a site a gradient or an asymmetry that the structure's symmetry forbids. Where it makes a site's atoms differ, the largest is given. An NQR line leaves out the hyperfine field of that order, which would split it.", "Our tests had no ²H.", "The remaining notes are on the crystal's structure and ground state.", "r²SCAN can choose the wrong magnetic order, or give one to a crystal that really has none."], "caution": "The crystal's structure or ground state is in some doubt; see the notes after the results.", "values": {"sites": {"Na1": {"Vzz_1e21_V_per_m2": 0.21, "asymmetry": 0.0, "Vzz_axis": "along c", "isotope": "23Na", "quadrupole_coupling_size_MHz": 0.528, "highest_NQR_line_MHz": 0.264}, "Na2": {"Vzz_1e21_V_per_m2": 0.36, "asymmetry": 0.0, "Vzz_axis": "along c", "isotope": "23Na", "quadrupole_coupling_size_MHz": 0.903, "highest_NQR_line_MHz": 0.452}, "Cr": {"Vzz_1e21_V_per_m2": -0.169, "asymmetry": 0.0, "isotope": "53Cr", "quadrupole_coupling_size_MHz": 0.613, "highest_NQR_line_MHz": 0.307}, "H": {"Vzz_1e21_V_per_m2": 0.81, "asymmetry": 0.11, "isotope": "2H", "quadrupole_coupling_size_MHz": 0.056, "highest_NQR_line_MHz": 0.043}}}, "structure": {"cell": {"a": 5.437, "c": 13.126}, "sites": [["Na", "3a", 0, 0, 0], ["Na", "6c", 0, 0, 0.2545], ["Cr", "3b", 0, 0, 0.5], ["H", "18f", 0.0473, 0.4485, 0.242]], "relaxed_in": "r²SCAN", "starting_structure": "a calculated one, made by putting other elements into a structure from the Materials Project or the Crystallography Open Database and relaxing it with the learned potential PET-OMat"}, "ground_state": {"method": "r²SCAN", "program": "dft", "energy_above_hull_meV_per_atom": 0, "magnetic_order": "ferromagnetic", "kind_of_order_is_decided_in_this_method": false}, "notes_on_the_results": {"notes": ["The remaining notes are on the crystal's structure and ground state.", "The magnetic order is undecided, since the lowest states are too close to rank with confidence.", "The gap depends on the order: in r²SCAN and on the same k-points, another state, with opposed spins and no net moment, has a gap that is 0.20 eV wider.", "Without a U, the gap in r²SCAN of a compound with moments on an open d shell can be several times too narrow."]}, "run_times": {"this_property": ["r²SCAN single point with electric field gradients (10 atoms, 484 k-points, spin-polarised): 9 s on 16 vCPUs (AMD EPYC)."]}}